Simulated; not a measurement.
{"material": "amorphous Zn₆₁Ga₂₃Ge₈Si₈ oxide", "family": "amorphous oxide semiconductors", "design": {"base": "Zn", "second": "Ge", "second_percent": 8, "third": "Ga", "third_percent": 23, "fourth": "Si", "fourth_percent": 8}, "nominal_atomic_percent": {"Ga": 10.11, "Ge": 3.52, "O": 56.04, "Si": 3.52, "Zn": 26.81}, "method": "One cell of this glass, which learned potentials quenched from the melt and DFT then relaxed. One cell's values scatter about the glass's. Springs kept the hot anions from pairing. So fast a quench leaves more disorder than a real glass has, and the composition may really crystallise or unmix. VASP then calculated the cells in r²SCAN+rVV10 at one k-point, without spin. A cell counts as relaxed if no force is over 0.15 eV/Å. A learned potential proposes how the ions follow a strain or a field, and directions in which it slides are pinned. That can leave one cell's modulus a fifth too high. The moduli are Voigt's averages, an upper bound. Neighbours are counted within 1.32 times the cation's usual distance to its three nearest anions, and their means are over the cations. The mean bond length averages each kind of bond's median. The formation energy is from the elements' crystals and molecules, whose runs had their own cutoff and k-meshes, with no correction. The electrons' responses are plain r²SCAN's. ε∞ is from our DFT code, by perturbation theory on a 3×3×3 mesh, with the cells as VASP had relaxed them. The ions' part of κ is VASP's, with Born charges from a finite field at one k-point. The spectrum is VASP's, of independent electrons on a 3×3×3 mesh, with the empty bands raised by HSE06's shift. Tauc's line is fitted where α is 30,000 to 200,000 per cm, and no gap is given where it ends well below the cells' lowest transitions. The index is at 633 nm, from our DFT code's ε∞, with that spectrum's dispersion.", "check_against_measurements": {"summary": "Against measurements on dense films and bulk glasses of oxides and oxynitrides, this method's mean error, and its root-mean-square error in a change, were: density 1% low and 5% (45 cases); Young's modulus 18% low and 21% (29 cases); index 1% high and 3% (34 cases); dielectric constant κ 3% low and 37% (76 cases); Tauc gap 13% low and 23% (31 cases, and 1 with no value). Over amorphous materials of all sorts, they were 1% high and 2% for 50 bond lengths, and 1% high and 13% for 53 coordination numbers. No formation energy or thermal conductivity was compared. Those cases had ε∞ from VASP's finite field at one k-point, so the index and κ with our DFT code's ε∞ haven't been compared with measurements.", "properties": {"density": {"bar": "met", "least_change_taken_as_resolved": "12%"}, "Young's modulus": {"bar": "missed, with an error in a change of 21% (23% among films), against a bar of 11% and 64% for predicting no change", "least_change_taken_as_resolved": "26%"}, "refractive index": {"bar": "missed, with an error in a change of 4.1% among films, against a bar of 3.5% and 19% for predicting no change", "least_change_taken_as_resolved": "7%"}, "dielectric constant κ": {"bar": "missed, with an error in a change of 37% (45% among films), against a bar of 15% and 90% for predicting no change", "least_change_taken_as_resolved": "57%"}, "mean bond length": {"bar": "missed, with an error in a change of 2.7% among films, against a bar of 2% and 22% for predicting no change", "least_change_taken_as_resolved": "4%"}, "mean coordination number": {"bar": "missed, with an error in a change of 13% (15% among films), against a bar of 10% and 69% for predicting no change", "least_change_taken_as_resolved": "17%"}}}, "atoms_in_the_cell": {"Ga": 10, "Ge": 4, "O": 56, "Si": 3, "Zn": 27}, "density_g_per_cm3": 5.133, "youngs_modulus_gpa": 94.726, "mean_coordination": 4.295, "mean_bond_length_angstrom": 1.918, "formation_energy_ev_per_atom": -1.825, "static_dielectric_constant": 11.863, "refractive_index": 1.941, "bulk_modulus_gpa": 89.498, "shear_modulus_gpa": 35.784, "electronic_dielectric_constant": 3.641, "hse06_gap_between_levels_at_gamma_ev": 3.119, "failures": [], "structure_from_the_learned_potential": {"cubic_cell_side_angstrom": 10.673, "positions_angstrom": {"Ga": [[3.508, 0.059, 8.831], [9.323, 10.342, 0.727], [3.839, 5.096, 9.082], [0.148, 2.039, 5.838], [5.551, 2.641, 7.669], [2.842, 1.054, 6.2], [1.981, 10.467, 0.695], [1.146, 7.312, 3.999], [1.842, 2.63, 10.158], [2.101, 7.041, 7.055]], "Ge": [[5.432, 6.162, 4.67], [6.331, 10.016, 7.693], [8.694, 1.955, 3.207], [8.524, 9.596, 5.036]], "O": [[5.36, 4.12, 8.767], [9.333, 7.369, 9.726], [9.283, 6.326, 1.567], [1.478, 1.118, 2.172], [3.767, 2.178, 2.783], [2.159, 8.106, 5.47], [4.08, 1.573, 7.614], [5.865, 6.26, 6.376], [2.226, 10.527, 7.492], [0.725, 7.928, 7.897], [8.13, 8.981, 1.227], [3.163, 9.552, 1.86], [2.11, 3.551, 1.083], [4.914, 7.813, 4.166], [7.119, 10.395, 5.855], [10.311, 3.607, 6.967], [2.377, 4.016, 9.088], [6.517, 5.295, 0.906], [7.032, 5.592, 4.121], [0.337, 9.738, 0.344], [9.163, 0.229, 4.0], [2.823, 9.253, 9.939], [5.304, 7.722, 1.447], [0.267, 8.728, 3.238], [6.022, 7.18, 9.746], [6.767, 3.191, 6.396], [9.665, 8.858, 6.11], [6.709, 1.071, 7.973], [4.061, 0.241, 5.008], [3.551, 6.606, 8.087], [2.336, 6.513, 2.844], [0.92, 6.67, 0.2], [4.315, 4.908, 4.333], [7.887, 8.407, 3.927], [10.456, 6.052, 4.213], [8.474, 10.668, 9.81], [2.85, 1.11, 10.31], [6.997, 2.107, 3.648], [0.141, 2.09, 9.992], [8.177, 2.939, 9.396], [5.954, 2.234, 0.388], [4.881, 9.155, 7.155], [7.427, 8.705, 8.077], [9.707, 2.733, 4.483], [1.611, 5.464, 6.259], [9.667, 1.003, 6.927], [9.154, 1.271, 1.62], [8.938, 3.639, 2.255], [2.021, 2.721, 6.051], [8.8, 5.815, 7.165], [1.528, 3.53, 3.515], [1.131, 0.483, 5.218], [9.903, 4.792, 10.184], [5.345, 10.221, 9.472], [4.005, 5.787, 0.16], [5.67, 10.618, 2.711]], "Si": [[2.245, 2.586, 2.415], [9.999, 6.289, 0.089], [5.496, 6.442, 0.415]], "Zn": [[9.261, 7.677, 7.696], [9.552, 1.285, 8.815], [1.096, 8.298, 9.769], [4.525, 9.101, 0.197], [3.723, 0.214, 3.077], [6.003, 0.627, 4.533], [9.308, 7.928, 2.613], [0.48, 10.604, 3.499], [9.145, 4.327, 8.441], [7.783, 5.233, 2.411], [6.817, 0.938, 10.071], [7.699, 8.408, 10.03], [9.426, 3.027, 0.387], [7.354, 5.022, 6.108], [3.67, 7.815, 2.644], [3.981, 8.972, 5.463], [5.44, 7.345, 7.87], [5.668, 1.984, 2.174], [0.756, 9.617, 6.572], [8.024, 1.811, 6.535], [10.26, 5.371, 5.975], [10.424, 4.33, 3.35], [6.651, 3.812, 10.271], [2.206, 5.569, 1.162], [2.646, 4.368, 4.902], [6.617, 8.991, 2.561], [1.457, 3.921, 7.494]]}}, "structure_relaxed_by_dft": {"cubic_cell_side_angstrom": 10.649, "positions_angstrom": {"Ga": [[3.523, 0.042, 8.801], [9.298, 10.282, 0.738], [3.84, 5.101, 9.046], [0.162, 2.049, 5.812], [5.56, 2.634, 7.653], [2.839, 1.063, 6.186], [1.981, 10.438, 0.686], [1.131, 7.308, 3.994], [1.859, 2.618, 10.127], [2.092, 7.052, 7.024]], "Ge": [[5.428, 6.161, 4.651], [6.32, 10.002, 7.692], [8.662, 1.953, 3.196], [8.488, 9.565, 5.03]], "O": [[5.37, 4.134, 8.728], [9.306, 7.343, 9.709], [9.281, 6.282, 1.566], [1.465, 1.121, 2.157], [3.751, 2.186, 2.804], [2.16, 8.11, 5.441], [4.087, 1.56, 7.599], [5.841, 6.246, 6.361], [2.189, 10.53, 7.493], [0.71, 7.922, 7.877], [8.094, 8.934, 1.242], [3.152, 9.521, 1.864], [2.104, 3.545, 1.081], [4.912, 7.818, 4.157], [7.094, 10.38, 5.854], [10.287, 3.599, 6.948], [2.384, 4.009, 9.059], [6.504, 5.276, 0.916], [7.032, 5.591, 4.112], [0.34, 9.703, 0.328], [9.122, 0.233, 3.999], [2.842, 9.216, 9.912], [5.291, 7.695, 1.459], [0.254, 8.716, 3.208], [6.016, 7.151, 9.729], [6.773, 3.175, 6.365], [9.645, 8.825, 6.09], [6.716, 1.079, 7.964], [4.063, 0.251, 5.002], [3.543, 6.617, 8.06], [2.319, 6.48, 2.848], [0.932, 6.644, 0.185], [4.311, 4.909, 4.283], [7.847, 8.363, 3.938], [10.391, 6.062, 4.195], [8.456, 10.605, 9.783], [2.876, 1.102, 10.291], [6.961, 2.121, 3.638], [0.159, 2.061, 9.964], [8.155, 2.911, 9.39], [5.91, 2.237, 0.376], [4.839, 9.169, 7.17], [7.395, 8.657, 8.04], [9.671, 2.735, 4.478], [1.598, 5.469, 6.222], [9.683, 0.971, 6.91], [9.129, 1.247, 1.613], [8.907, 3.616, 2.239], [2.032, 2.74, 6.038], [8.767, 5.801, 7.159], [1.498, 3.526, 3.512], [1.143, 0.494, 5.184], [9.895, 4.762, 10.149], [5.369, 10.195, 9.471], [3.995, 5.766, 0.162], [5.654, 10.602, 2.696]], "Si": [[2.231, 2.586, 2.416], [9.986, 6.26, 0.082], [5.482, 6.422, 0.424]], "Zn": [[9.239, 7.66, 7.688], [9.556, 1.241, 8.795], [1.115, 8.275, 9.739], [4.53, 9.097, 0.225], [3.71, 0.213, 3.075], [5.979, 0.654, 4.528], [9.268, 7.872, 2.632], [0.47, 10.585, 3.476], [9.112, 4.303, 8.419], [7.767, 5.21, 2.407], [6.836, 0.958, 10.064], [7.671, 8.384, 10.011], [9.42, 2.998, 0.385], [7.337, 5.004, 6.096], [3.65, 7.784, 2.648], [3.978, 8.962, 5.461], [5.447, 7.346, 7.854], [5.637, 2.0, 2.167], [0.714, 9.646, 6.577], [8.027, 1.78, 6.513], [10.222, 5.368, 5.959], [10.385, 4.34, 3.326], [6.634, 3.816, 10.253], [2.206, 5.55, 1.158], [2.642, 4.379, 4.872], [6.579, 8.957, 2.573], [1.453, 3.941, 7.476]]}}, "run_times": ["r²SCAN response to a field in our DFT code, 4 runs (98 to 100 atoms): 25 to 31 s each on one H100."]}